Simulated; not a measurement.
{"host": "amorphous TaC", "what": "The cells of an amorphous conductor, as hosts for diffusing guests.", "lab_check": "Only four hosts' densities were compared with measured ones, and with no pass mark. The main method's was 3% under that of Ta–Si–N (from Pokela et al.'s atomic density, 1991), 7% over that of Ni–P (Ogi et al., 2002), 0.2% under that of CuZr (as quoted in arXiv:2508.11989), and 3% under that of Pd₄Si (as quoted by Rodríguez et al., 2022).", "method": "Plane-wave PAW r²SCAN, with a Gaussian smearing of 0.1 eV. The lattices and values are on a shifted 2×2×2 mesh, and the atoms were last relaxed at the one k-point (¼, ¼, ¼). PBEsol's and RPBE's densities only scale those cells to the same pressure. The states at the Fermi level are a mean over 0.5 eV, of both spins. Neighbours lie within 0.45 Å of the sum of the two covalent radii.", "cells": "3 periodic cells with no surface, chosen from four or five for a low energy and no strong Bragg peak, though so small a cell can be partly ordered or demixed. Learned potentials quenched them from the melt (NEP89, under 1 GPa, at about 800 K/ps; PET-MAD-S 1.6 at about 400 K/ps). The learned PET-MAD-S 1.6 annealed each briefly and kept whichever of 440 or more local disturbances, swaps of unlike atoms among them, lowered it, and r²SCAN relaxed it to about zero stress. Such a glass can still settle further, and a deposited film can be more porous, less pure or crystalline.", "atoms_in_a_cell": {"C": 56, "Ta": 56}, "in_r²SCAN_without_spin": {"density_g_cm3": 13.17, "one_cell's_rough_bulk_modulus_GPa": 240, "states_at_the_Fermi_level_per_eV_and_atom": 0.29, "mean_Bader_charges_e": {"C": -1.66, "Ta": 1.66}}, "density_g_cm3": {"r²SCAN": 13.17, "PBEsol": 13.37, "RPBE": 12.85}, "neighbours_in_r²SCAN": {"C around C": {"count": 0.33, "mean_Å": 1.45}, "Ta around C": {"count": 5.36, "mean_Å": 2.25}, "C around Ta": {"count": 5.36, "mean_Å": 2.25}, "Ta around Ta": {"count": 10.55, "mean_Å": 3.19}}, "cells_in_r²SCAN_Å": [{"lattice": [[11.153, -0.063, 0.217], [-0.059, 11.127, -0.281], [0.211, -0.277, 11.05]], "atoms": "C 2.10 8.46 9.50; C 5.04 7.18 2.47; C 9.02 10.55 4.94; C 0.28 5.70 6.61; C 1.57 2.66 9.37; C 5.30 1.10 7.68; C 4.99 2.90 4.47; C 4.92 6.26 7.58; C 6.15 7.99 5.28; C 2.50 3.77 9.46; C 1.00 10.87 9.54; C 9.05 7.27 6.29; C 9.25 4.63 10.04; C 8.28 7.43 10.83; C 7.75 9.12 7.78; C 0.85 6.51 3.72; C 9.40 0.41 2.34; C 2.68 0.71 4.31; C 3.22 8.91 4.50; C 0.58 2.70 1.13; C 3.24 6.02 0.32; C 11.07 1.58 4.29; C 6.44 1.24 2.16; C 10.77 8.43 0.41; C 7.04 5.19 2.30; C 10.82 2.52 7.09; C 2.84 5.23 1.45; C 1.65 3.65 3.80; C 3.81 5.72 4.73; C 8.88 3.45 4.27; C 0.44 5.74 9.43; C 5.52 6.79 10.23; C 7.84 2.31 7.02; C 5.99 3.87 4.98; C 3.69 1.08 10.31; C 5.94 3.94 10.47; C 4.25 9.54 7.36; C 0.47 8.74 7.07; C 2.60 3.50 6.57; C 2.06 0.64 7.11; C 8.82 7.44 9.45; C 8.83 8.76 8.63; C 9.15 7.45 2.40; C 7.72 4.93 7.87; C 2.19 8.32 1.56; C 1.12 10.96 1.50; C 4.76 9.43 10.50; C 9.39 10.51 10.52; C 7.68 1.89 10.05; C 3.59 2.16 1.89; C 7.18 9.39 2.48; C 5.72 -0.15 5.00; C 7.93 10.19 10.78; C 3.48 6.23 7.68; C 9.94 4.61 1.60; C 8.63 6.32 5.24; Ta 7.85 4.04 0.49; Ta 7.25 5.70 9.73; Ta 10.84 9.13 9.56; Ta 4.64 1.11 3.34; Ta 5.88 6.03 4.10; Ta 9.04 9.46 1.25; Ta 0.91 4.11 7.85; Ta 8.89 5.48 3.23; Ta 4.10 7.68 6.02; Ta 1.61 7.01 10.85; Ta 0.15 7.99 2.35; Ta 7.61 0.10 3.69; Ta 9.44 1.73 5.69; Ta 1.39 2.01 5.66; Ta 9.76 5.86 8.24; Ta 3.39 2.18 8.14; Ta 4.15 8.03 8.90; Ta 7.08 7.39 1.62; Ta 0.86 4.91 2.22; Ta 11.05 0.65 0.71; Ta 6.94 6.85 6.86; Ta 10.62 10.75 3.43; Ta 7.80 4.27 5.87; Ta 6.18 9.87 6.58; Ta 1.81 5.11 5.20; Ta 9.78 6.49 0.30; Ta 2.48 2.92 0.24; Ta 4.48 4.48 6.32; Ta 5.40 9.10 3.63; Ta 2.44 9.98 2.87; Ta 5.30 2.28 0.55; Ta 9.90 2.59 2.70; Ta 5.01 -0.08 9.40; Ta 6.41 2.87 8.65; Ta 9.68 9.55 6.70; Ta 11.06 7.30 5.71; Ta 8.40 0.03 9.09; Ta 8.13 1.30 0.83; Ta 11.08 3.55 10.80; Ta 1.68 1.74 2.78; Ta 2.11 9.93 7.89; Ta 0.41 1.19 8.39; Ta 5.92 10.46 0.94; Ta 3.00 7.15 3.35; Ta 2.65 10.14 10.83; Ta 1.54 7.00 7.93; Ta 3.63 3.97 3.09; Ta 4.20 5.01 9.45; Ta 6.12 1.73 5.93; Ta 6.77 8.56 9.77; Ta 6.89 3.16 3.17; Ta 8.39 8.36 4.26; Ta 3.55 10.76 5.51; Ta 9.21 3.02 8.53; Ta 4.15 8.05 0.80; Ta 5.13 5.29 1.15"}, {"lattice": [[11.092, 0.093, 0.02], [0.093, 11.05, 0.027], [0.02, 0.027, 11.019]], "atoms": "C 0.85 2.51 6.22; C 1.72 8.29 4.62; C 9.43 0.65 3.48; C 9.39 5.65 7.60; C 4.05 4.55 9.74; C 3.75 8.20 1.08; C 0.41 10.96 10.83; C 2.83 5.48 4.45; C 10.53 0.46 2.61; C 4.42 0.09 6.28; C 6.02 9.57 8.63; C 10.76 3.23 2.48; C 8.43 3.08 10.80; C 3.18 1.94 4.35; C 8.56 11.12 6.57; C 2.41 0.20 1.76; C 0.33 8.63 8.24; C 6.92 10.55 4.37; C 3.44 7.02 6.95; C 5.49 1.40 8.77; C 7.73 8.00 2.86; C 5.75 4.09 4.27; C 4.23 4.03 6.99; C 10.61 6.04 2.11; C 4.99 6.81 3.45; C 9.29 3.15 5.28; C 2.61 2.99 3.60; C 5.42 0.99 2.13; C 6.03 6.84 9.94; C 10.51 8.11 10.87; C 10.00 8.49 5.72; C 9.13 5.76 10.35; C 6.86 6.61 5.49; C 5.51 5.40 1.37; C 9.00 8.74 2.69; C 3.78 2.38 10.99; C 6.16 2.75 4.68; C 10.88 5.85 4.89; C 9.41 8.43 10.05; C 6.03 9.85 0.62; C 2.84 9.73 9.63; C 0.54 0.09 5.07; C 7.94 0.47 10.14; C 9.75 2.39 8.17; C 8.12 4.44 2.06; C 0.43 2.90 10.56; C 3.98 9.57 3.87; C 7.07 3.30 7.71; C 6.63 6.18 6.89; C 7.12 2.73 0.36; C 0.95 8.66 2.09; C 8.48 0.19 0.43; C 2.56 5.55 1.57; C 1.78 6.28 9.85; C 7.23 8.85 8.13; C 2.40 1.14 8.37; Ta 6.92 5.83 3.31; Ta 9.44 9.34 7.71; Ta 0.94 6.86 0.84; Ta 8.94 9.86 4.61; Ta 10.14 9.81 1.13; Ta 1.66 6.51 5.76; Ta 10.97 2.08 4.26; Ta 9.58 4.69 3.57; Ta 5.97 7.65 1.47; Ta 2.24 3.98 10.97; Ta 3.77 2.63 8.89; Ta 7.99 1.50 4.74; Ta 10.11 4.31 0.63; Ta 7.99 6.86 8.81; Ta 1.67 10.15 3.52; Ta 5.72 4.84 8.36; Ta 8.97 6.77 5.88; Ta 5.42 2.18 6.72; Ta 7.42 4.24 5.77; Ta 3.03 7.55 2.97; Ta 6.37 2.97 2.40; Ta 10.68 4.38 6.47; Ta 1.26 4.72 3.10; Ta 8.88 2.05 1.80; Ta 4.68 5.92 5.58; Ta 3.58 1.98 1.92; Ta 1.98 9.70 0.53; Ta 2.60 3.61 5.70; Ta 7.14 5.03 0.14; Ta 2.67 5.23 8.19; Ta 5.70 1.19 10.86; Ta 0.90 2.68 8.46; Ta 10.91 7.71 3.68; Ta 4.67 8.95 10.31; Ta 4.08 6.20 10.95; Ta 8.97 7.10 1.16; Ta 2.30 8.01 8.52; Ta 6.10 8.45 4.38; Ta 6.56 10.30 6.56; Ta 10.82 6.72 9.12; Ta 0.74 9.37 6.20; Ta 7.70 1.29 8.24; Ta 10.38 0.96 6.80; Ta 4.94 0.55 4.30; Ta 7.57 9.48 10.27; Ta 1.09 10.66 8.87; Ta 4.18 10.82 8.33; Ta 9.96 1.46 10.15; Ta 2.32 0.85 6.17; Ta 8.71 4.02 8.84; Ta 0.71 1.49 1.28; Ta 5.27 7.63 7.93; Ta 4.15 4.82 2.85; Ta 3.56 9.05 5.83; Ta 4.36 10.18 1.95; Ta 7.20 10.63 2.25"}, {"lattice": [[11.223, -0.051, -0.0], [-0.048, 10.938, -0.081], [0.001, -0.08, 11.127]], "atoms": "C 4.04 10.53 5.97; C 7.91 5.44 1.67; C 4.52 7.02 5.52; C 8.80 9.15 0.32; C 1.34 9.86 5.46; C 2.65 6.22 10.75; C 5.62 5.31 10.91; C 1.18 6.24 7.83; C 2.98 9.62 2.83; C 0.57 9.21 8.38; C 10.46 1.18 8.91; C 5.67 5.86 8.17; C 4.22 8.58 8.38; C 5.95 2.98 1.86; C 8.53 1.94 0.14; C 4.61 3.21 5.57; C 0.59 4.04 9.73; C 1.84 0.85 7.88; C 8.87 4.55 9.99; C 8.24 7.02 8.99; C 4.85 8.47 0.43; C 4.24 5.37 8.03; C 7.90 7.42 7.74; C 10.06 5.79 4.18; C 9.50 2.82 3.64; C 4.56 4.09 4.46; C 2.05 5.86 2.28; C 7.14 8.68 5.42; C 5.07 0.29 10.30; C 10.91 10.84 0.57; C 3.54 3.31 10.42; C 0.42 1.14 0.37; C 1.78 3.15 6.06; C 7.91 8.53 4.26; C 1.58 3.82 4.87; C 7.24 5.90 4.73; C 0.69 0.98 3.40; C 11.10 3.64 1.21; C 9.92 0.69 5.70; C 5.11 1.95 8.15; C 2.85 2.89 1.90; C 10.21 3.64 6.74; C 1.74 6.90 5.09; C 3.32 1.73 2.67; C 5.83 0.33 0.40; C 9.97 8.97 6.25; C 8.06 8.14 1.06; C 10.32 8.60 2.85; C 9.60 5.05 6.98; C 4.81 6.15 2.56; C 7.34 0.54 6.48; C 6.99 3.01 4.56; C 6.66 0.17 3.32; C 7.45 10.41 9.03; C 10.87 6.96 10.44; C 1.75 9.24 0.10; Ta 5.61 5.16 6.01; Ta 0.58 8.11 6.54; Ta 1.43 7.71 9.53; Ta 3.73 4.90 0.95; Ta 6.32 4.63 3.17; Ta 4.51 6.89 9.83; Ta 0.36 5.30 5.98; Ta 5.28 2.00 3.76; Ta 5.89 10.42 5.10; Ta 4.42 1.96 0.77; Ta 2.94 7.81 1.47; Ta 3.65 9.60 10.27; Ta 11.10 10.75 7.15; Ta 8.23 1.23 4.46; Ta 2.45 4.81 9.14; Ta 0.38 7.02 3.35; Ta 10.90 8.66 0.77; Ta 8.97 7.11 5.86; Ta 7.27 3.99 0.27; Ta 6.17 6.86 1.13; Ta 10.77 10.16 4.35; Ta 3.06 6.85 7.03; Ta 5.03 9.95 2.18; Ta 0.96 10.81 9.73; Ta 8.40 9.80 2.50; Ta 1.55 2.79 0.09; Ta 11.10 2.27 4.92; Ta 7.20 1.29 1.59; Ta 2.67 9.90 7.40; Ta 6.75 9.40 10.88; Ta 8.61 4.20 5.16; Ta 5.47 10.61 8.04; Ta 3.06 8.61 4.72; Ta 8.83 6.51 10.82; Ta 1.38 3.91 2.81; Ta 10.34 1.62 2.03; Ta 1.89 0.02 1.63; Ta 5.23 3.94 9.28; Ta 7.78 4.93 8.20; Ta 6.81 1.55 9.72; Ta 8.58 7.04 2.98; Ta 9.67 4.50 2.43; Ta 5.92 7.84 7.09; Ta 2.58 0.35 4.25; Ta 3.42 1.45 9.31; Ta 10.65 5.50 8.85; Ta 3.33 5.76 4.02; Ta 8.15 9.72 7.11; Ta 9.19 -0.00 10.34; Ta 0.76 5.66 0.54; Ta 6.43 2.45 6.64; Ta 3.49 1.76 6.60; Ta 9.13 1.80 7.32; Ta 0.80 2.67 7.92; Ta 5.85 7.51 4.03; Ta 10.03 2.88 10.27"}], "run_times": ["r²SCAN relaxations of a host's cell, and its pressures in PBEsol and RPBE, in the DFT code, 3 runs (112 atoms): 50 to 65 s each on one H200.", "r²SCAN relaxations of a host's cell, and its pressures in PBEsol and RPBE, in the DFT code (112 atoms): 64 s on one H100.", "a search for open vacancies on the learned potential PET-MAD-S 1.6, 3 runs (112 atoms): 2,100 to 3,068 s each on 8 vCPUs (AMD EPYC).", "a search for paths on the learned potential PET-MAD-S 1.6, 3 runs (111 atoms): 2,371 to 2,586 s each on 4 vCPUs (AMD EPYC).", "r²SCAN relaxations and elastic bands in the DFT code, for a hop into a vacancy, 12 runs (111 atoms): 25 to 71 s each on one H200.", "searches for lower electronic states, and single points in r²SCAN, PBEsol and RPBE, in the DFT code, 2 runs (112 atoms): 33 to 38 s each on one H200.", "searches for lower electronic states, and single points in r²SCAN, PBEsol and RPBE, in the DFT code (112 atoms): 33 s on one H100.", "r²SCAN relaxations at two volumes in the DFT code (112 atoms): 14 s on one H100."]}